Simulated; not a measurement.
{"formula": "Hf3N2", "space_group": "R3m", "property": "orbital make-up of the electronic states", "method": {"name": "r²SCAN, with Löwdin's projections of the states", "program": "our DFT code", "known_error": "In our tests on 61 crystals, our DFT code and VASP agreed within 0.05 eV on a centre and 1 point on a share nine times in ten, but another choice of orbitals often changes a share by 10 to 60% of itself, and typically moves a centre by 0.1 eV, or by 0.3 for an early metal's d and 0.7 for a metal's p."}, "notes": ["Our DFT code projects the states on free atoms' orbitals, made orthogonal by Löwdin's method, and our own script averages over energy, so counts and shares are approximate.", "A shell's centre is the mean energy of the middle 80% of its filled states, over all its element's atoms, and its marks are the means around their 10% and 90% points. Its count includes its share of the bonds, so a formally empty shell has one too.", "What a shell has below the lowest energy that is counted, as in the 2s bands of N, O and F, is left out, so its count can be short.", "Energies are from the Fermi level, and states are counted down to −12 eV. A shell may have gaps between its marks, so its centre is a mean and needn't be a level. Weight in a distant band can pull a mark far out, and the centre too.", "Densities of states are of both spins, and are converged to about 5%, except beside narrow peaks and in dips. Those at the Fermi level are averaged over about 0.1 eV, so beside a steep edge they take in its tail.", "The rest of the states lies in shells that aren't named, such as most elements' outer s, or in no orbital, as between the atoms. Most metals' empty p shells aren't projected on, so their neighbours' counts and shares take in part of that weight.", "These states are calculated without spin–orbit coupling, which would split Hf 5d."], "structure": {"cell": {"a": 3.184, "c": 23.752}, "sites": [["Hf", "3a", 0, 0, 0], ["Hf", "3a", 0, 0, 0.2222], ["Hf", "3a", 0, 0, 0.4459], ["N", "3a", 0, 0, 0.6105], ["N", "3a", 0, 0, 0.7258]], "relaxed_in": "r²SCAN", "starting_structure": "a calculated one from the Alexandria database"}, "values": {"filled_shells": {"Hf 5d": {"electrons_per_atom": 2.6, "centre_eV": -2.9, "lower_mark_eV": -6.5, "upper_mark_eV": -0.3}, "N 2p": {"electrons_per_atom": 4.1, "centre_eV": -5.32, "lower_mark_eV": -6.9, "upper_mark_eV": -3.5}}, "states_at_the_fermi_level_per_eV_per_atom": 0.48, "mean_states_per_eV_per_atom_in_ranges_from_the_fermi_level": {"−1.5 to 0 eV": 0.49, "−0.3 to 0 eV": 0.68, "0 to 0.3 eV": 0.44, "0 to 1.5 eV": 0.31}, "shares_at_the_fermi_level_percent": {"Hf 5d": 79, "N 2p": 13, "the rest": 8}, "states_at_the_fermi_level_per_eV_per_atom_of_its_element": {"Hf 5d": 0.63, "N 2p": 0.16}}, "ground_state": {"method": "r²SCAN", "program": "our DFT code", "energy_above_hull_meV_per_atom": 107, "magnetic_order": "none"}, "notes_on_the_results": {"notes": ["Within 1.5 eV of the Fermi level the density of states, per eV and atom and averaged over about 0.1 eV, is highest (0.82) at −0.25 eV. It stays above half of that from −0.58 to +0.23 eV. Within 1.5 eV of the Fermi level it is lowest (0.15) at −0.75 eV.", "The remaining notes are on the crystal's structure and ground state.", "The crystal lies 107 meV per atom above another structure of this formula, one from the Materials Project in space group R-3m."]}, "run_times": {"this_property": ["Our DFT code, r²SCAN single point with density of states (5 atoms, 13×13×13 k-mesh, 24×24×24 k-mesh for the density of states): 26 s on 16 vCPUs (AMD EPYC)."]}}